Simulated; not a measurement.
{"formula": "Li2Nd2Si3", "space_group": "Cmcm", "property": "plasma frequency and Fermi velocity", "method": {"name": "r²SCAN", "program": "Our DFT code and BoltzTraP2 26.3.1", "known_error": "In our tests on 28 metals, its plasma frequencies missed the measured ones by 13% in the median and were mostly too high, most of all in the magnets Fe and FeSn, at 1.7 and 2.6 times the measured."}, "notes": ["BoltzTraP2 interpolated the bands from 6731 irreducible k-points. The sums over the Fermi surface are at 300 K, without spin–orbit coupling. The plasma frequency is Drude's, unscreened. All electrons are taken to have one mean free path λ, which isn't calculated. Correlations that make electrons heavier are left out.", "The remaining notes are on the crystal's structure and ground state.", "Nd is calculated as trivalent, with its 4f electrons held in the core, so their moment and levels are left out. Its PAW file is pslibrary's, regenerated with an added f projector that was set by agreement with VASP."], "structure": {"cell": {"a": 4.412, "b": 18.525, "c": 6.825}, "sites": [["Li", "8f", 0, 0.1887, 0.0605], ["Nd", "4c", 0, 0.3416, 0.25], ["Nd", "4c", 0, 0.5525, 0.25], ["Si", "4c", 0, 0.7197, 0.25], ["Si", "8f", 0, 0.0574, 0.5759]], "relaxed_in": "r²SCAN", "starting_structure": "a calculated one from the Materials Project"}, "values": {"plasma_frequency_eV": 1.81, "rms_fermi_velocity_1e5_m_per_s": 4.32, "resistivity_times_mean_free_path_1e-16_ohm_m2": 70.6, "lowest_plasma_frequency_eV": 1.42, "highest_plasma_frequency_eV": 2.01, "resistivity_times_mean_free_path_along_best_axis_1e-16_ohm_m2": 55.7, "resistivity_times_mean_free_path_along_worst_axis_1e-16_ohm_m2": 111}, "ground_state": {"method": "r²SCAN", "program": "our DFT code", "energy_above_hull_meV_per_atom": 0, "magnetic_order_without_4f_moments": "none"}, "notes_on_the_results": {"notes": ["The plasma frequency is 2.01 eV along a, 1.95 along c and 1.42 along b, with a root mean square of 1.81. On their own k-mesh, these sums have 0.13 states per eV and atom at the Fermi level.", "The resistivity times λ is 55.7 × 10⁻¹⁶ Ω m² along a, 64.3 along c and 111 along b, with a harmonic mean of 70.6."]}, "run_times": {"this_property": ["Our DFT code, r²SCAN single point with band energies, 15 runs (14 atoms, 162 k-points): from 9 s (bands at 62 k-points) to 78 s (bands at 1,683 k-points) on 16 vCPUs, summing to 6.9 min.", "BoltzTraP2, band interpolation and Boltzmann transport, 5 runs (14 atoms, 5 bands): from 2 s (62 irreducible k-points) to 43 s (2,423 irreducible k-points) on 4 vCPUs (AMD EPYC), summing to 58 s.", "BoltzTraP2, band interpolation and Boltzmann transport (14 atoms, 6 bands, 6,731 irreducible k-points): 2.8 min on 32 vCPUs (AMD EPYC).", "Together these used 3.4 vCPU-hours."]}}